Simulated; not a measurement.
{"formula": "AgGa4Sn", "space_group": "C2/m", "property": "relaxed structure and formation energy", "method": {"name": "r²SCAN", "program": "dft", "known_error": "On alloys and other crystals with few anions or none in our tests, it missed measured formation enthalpies by 0.05 eV per atom and volumes by 1.5% on average. Its competing phases and elements may have used any of our builds. Put on one zero, their energies agreed within 0.13 meV per atom in nine of ten, but about one magnetic run in fifty ended in another state."}, "notes": ["A learned potential took the relaxation's first steps, and DFT finished it. No distortion of lower symmetry was looked for, except any that an order of spins or orbitals brings, so the crystal may be unstable against one.", "The values with spin–orbit coupling rest on a further run, with no atom moved. All the others leave it out.", "The hull is built from a list of measured and predicted phases of these elements, in the same method. Most of those were relaxed by a learned potential and then loosely by DFT, which in a few left the potential's cell as it was.", "In our tests the cohesive energies of 22 transition metals missed by 0.4 eV per atom on average, and a compound carries its elements' errors in proportion.", "The states at the Fermi level are averaged over about 0.1 eV.", "A label such as Ga1 counts that element's sites, in the structure's order.", "The formation energy is relative to fcc Ag, α-Ga and grey Sn.", "Our list of phases has no other structure of this formula, so none was compared.", "r²SCAN puts grey tin, the reference for Sn, about 0.1 eV per atom too far below white tin, the metal (against the real difference in Mehl et al., arXiv:2010.07168). So a metal's formation energy can be about 0.1 eV too high for each Sn atom, as our fit to measured intermetallics also finds, with a wide scatter. That changes its energy above the hull only where elemental Sn is a competing phase."], "values": {"formation_energy_eV_per_atom": 0.128, "energy_above_hull_meV_per_atom": 132, "cohesive_energy_eV_per_atom": 2.79, "band_gap_eV": 0.0, "states_at_fermi_level_per_eV_per_atom": 0.35, "unenhanced_sommerfeld_coefficient_mJ_per_K2_per_mol_of_atoms": 0.83, "density_g_per_cm3": 6.74, "volume_Å3_per_atom": 20.74, "magnetic_order": "none", "formation_energy_with_spin_orbit_eV_per_atom": 0.128, "band_gap_with_spin_orbit_eV": 0.0, "states_at_fermi_level_with_spin_orbit_per_eV_per_atom": 0.35, "dimensions_of_bonding": 3, "is_polar": false, "nearest_neighbours_Å": {"Ag–Ga": 2.6, "Ga–Sn": 2.8}, "neighbours": {"Ag": "8 Ga (2 at 2.60, 2 at 2.61 and 4 at 2.84 Å)", "Ga1": "1 Ag at 2.60 Å, 3 Ga (1 at 2.79 and 2 at 3.00 Å) and 3 Sn (1 at 2.80 and 2 at 2.88 Å)", "Ga2": "3 Ag (1 at 2.61 and 2 at 2.84 Å), 3 Ga (1 at 2.65 and 2 at 3.00 Å) and 1 Sn at 2.92 Å", "Sn": "8 Ga (2 at 2.80, 4 at 2.88 and 2 at 2.92 Å) [hexagonal bipyramid]"}, "lowest_mixture_of_other_formulas": [{"formula": "Ga", "share_of_atoms": 0.611}, {"formula": "Ag3Ga", "space_group": "R3", "share_of_atoms": 0.222, "formation_energy_eV_per_atom": -0.014, "structure_is_by_analogy": true}, {"formula": "Sn", "share_of_atoms": 0.167}], "energy_above_that_mixture_meV_per_atom": 132}, "structure": {"cell": {"a": 6.942, "b": 5.033, "c": 7.128, "beta": 91.67}, "sites": [["Ag", "2a", 0, 0, 0], ["Ga", "4i", 0.123, 0, 0.3486], ["Ga", "4i", 0.3516, 0, 0.8786], ["Sn", "2d", 0, 0.5, 0.5]], "relaxed_in": "r²SCAN", "before_relaxation": {"source": "a calculated one from the Alexandria database", "space_group": "C2/m", "cell": {"a": 7.177, "b": 4.986, "c": 7.247, "beta": 91.79}, "sites": [["Ag", "2a", 0, 0, 0], ["Ga", "4i", 0.1316, 0, 0.346], ["Ga", "4i", 0.3466, 0, 0.8818], ["Sn", "2d", 0, 0.5, 0.5]]}}, "notes_on_the_results": {"notes": ["No moments survive from a start with parallel spins."]}, "run_times": {"relaxation_and_ground_state": ["The learned potential PET-MAD, first guess at the structure, which DFT may not use (6 atoms): 14 s on 4 vCPUs (Intel Xeon).", "r²SCAN single point, 4 runs (6 atoms): from 9 s (256 k-points, light settings) to 27 s (768 k-points) on 4 vCPUs (AMD EPYC), summing to 66 s.", "r²SCAN relaxation, 3 runs (6 atoms): from 9 s (324 k-points, 6 steps) to 20 s (768 k-points, 8 steps) on 16 vCPUs, summing to 43 s.", "r²SCAN single point with band energies (6 atoms, 360 k-points, bands at 490 k-points): 11 s on 16 vCPUs (AMD EPYC).", "r²SCAN single point with density of states (6 atoms, 144 k-points, 1,152-point k-mesh for the density of states): 8 s on 16 vCPUs (AMD EPYC).", "r²SCAN+SOC single point with density of states (6 atoms, 144 k-points, 1,152-point k-mesh for the density of states): 24 s on 16 vCPUs (AMD EPYC).", "Together these used 28 vCPU-minutes."]}}